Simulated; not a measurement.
{"formula": "Y3Zr2Zn3", "space_group": "Immm", "property": "orbital make-up of the electronic states", "method": {"name": "r²SCAN, with Löwdin's projections of the states", "program": "our DFT code", "known_error": "In our tests on 61 crystals, our DFT code and VASP agreed within 0.05 eV on a centre and 1 point on a share nine times in ten, but another choice of orbitals often changes a share by 10 to 60% of itself, and typically moves a centre by 0.1 eV, or by 0.3 for an early metal's d and 0.7 for a metal's p."}, "notes": ["Our DFT code projects the states on free atoms' orbitals, made orthogonal by Löwdin's method, and our own script averages over energy, so counts and shares are approximate.", "A shell's centre is the mean energy of the middle 80% of its filled states, over all its element's atoms, and its marks are the means around their 10% and 90% points. Its count includes its share of the bonds, so a formally empty shell has one too.", "In our tests against measurement (in arXiv:1505.05245 and arXiv:2007.11150), r²SCAN put the d states of Zn and Cd 1.6 to 3.2 eV too high.", "Energies are from the Fermi level, and states are counted down to −17 eV. A shell may have gaps between its marks, so its centre is a mean and needn't be a level. Weight in a distant band can pull a mark far out, and the centre too.", "Densities of states are of both spins, and are converged to about 5%, except beside narrow peaks and in dips. Those at the Fermi level are averaged over about 0.1 eV, so beside a steep edge they take in its tail.", "The rest of the states lies in shells that aren't named, such as most elements' outer s, or in no orbital, as between the atoms. Most metals' empty p shells aren't projected on, so their neighbours' counts and shares take in part of that weight.", "The d shell of Y is wide enough to take in part of the neighbours' states, so its weight in the filled states and at the Fermi level can be too high."], "values": {"filled_shells": {"Y 4d": {"electrons_per_atom": 2.5, "centre_eV": -1.69, "lower_mark_eV": -4.6, "upper_mark_eV": -0.3}, "Zr 4d": {"electrons_per_atom": 3.2, "centre_eV": -1.36, "lower_mark_eV": -2.9, "upper_mark_eV": -0.3}, "Zn 3d": {"electrons_per_atom": 9.9, "centre_eV": -7.25, "lower_mark_eV": -7.4, "upper_mark_eV": -7.1}}, "states_at_the_fermi_level_per_eV_per_atom": 0.71, "mean_states_per_eV_per_atom_in_ranges_from_the_fermi_level": {"−1.5 to 0 eV": 0.79, "−0.3 to 0 eV": 0.74, "0 to 0.3 eV": 0.73, "0 to 1.5 eV": 0.93}, "shares_at_the_fermi_level_percent": {"Y 4d": 50, "Zr 4d": 28, "Zn 3d": 1, "the rest": 22}, "states_at_the_fermi_level_per_eV_per_atom_of_its_element": {"Y 4d": 0.93, "Zr 4d": 0.78, "Zn 3d": 0.015}}, "structure": {"cell": {"a": 3.46, "b": 5.033, "c": 20.882}, "sites": [["Y", "2a", 0, 0, 0], ["Y", "4j", 0.5, 0, 0.3767], ["Zr", "4i", 0, 0, 0.2315], ["Zn", "2c", 0.5, 0.5, 0], ["Zn", "4j", 0.5, 0, 0.1197]], "relaxed_in": "r²SCAN", "starting_structure": "a calculated one from the Alexandria database"}, "ground_state": {"method": "r²SCAN", "program": "our DFT code", "energy_above_hull_meV_per_atom": 34, "magnetic_order": "none"}, "notes_on_the_results": {"notes": ["Within 1.5 eV of the Fermi level the density of states, per eV and atom and averaged over about 0.1 eV, is highest (1.32) at +1.30 eV. Within 1.5 eV of the Fermi level it is lowest (0.46) at +0.80 eV."]}, "run_times": {"this_property": ["Our DFT code, r²SCAN single point with density of states (8 atoms, 10×10×10 k-mesh, 19×19×19 k-mesh for the density of states): 65 s on 16 vCPUs (AMD EPYC)."]}}